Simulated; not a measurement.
{"formula": "Ba3TaAs4", "space_group": "Pnma", "property": "band gap", "method": {"name": "HSE06, without phonons or spin–orbit coupling", "program": "dft", "known_error": "In our tests HSE06 closed several narrow gaps, of up to 0.3 eV, and an optical one of 0.75 eV. A zero can also be false where the real crystal has a lower symmetry."}, "structure": {"cell": {"a": 9.126, "b": 10.958, "c": 9.983}, "sites": [["Ba", "4c", 0.146, 0.25, 0.0826], ["Ba", "8d", 0.0474, 0.5462, 0.3068], ["Ta", "4c", 0.2458, 0.25, 0.5251], ["As", "4c", 0.0068, 0.25, 0.414], ["As", "4c", 0.2002, 0.25, 0.7633], ["As", "8d", 0.1426, 0.5463, 0.9802]], "relaxed_in": "r²SCAN+rVV10", "starting_structure": "a calculated one from the Alexandria database"}, "values": {"band_gap_eV": 0.0, "band_gap_with_spin_orbit_eV": null}, "ground_state": {"method": "r²SCAN+rVV10", "program": "dft", "energy_above_hull_meV_per_atom": 15, "band_gap_eV": 0.0, "band_gap_with_spin_orbit_eV": 0.0, "magnetic_order": "none"}, "notes_on_the_results": {"notes": ["HSE06 with spin–orbit coupling gave no result."]}, "run_times": {"this_property": ["HSE06 single point with band energies, 2 runs (32 atoms): 39 s (8 k-points, bands at 5 k-points) and 80 s (3×3×3 k-mesh, bands at 3 k-points) on 32 vCPUs (AMD EPYC).", "r²SCAN+SOC single point with band energies (32 atoms, 36 k-points, with a search for the band edges over many further k-points): 6.8 min on 16 vCPUs (AMD EPYC).", "The DFT code, check of an input that wasn't run, unfinished: 14 s on 32 vCPUs (AMD EPYC).", "Together these used 3.0 vCPU-hours."]}}